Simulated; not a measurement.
{"material": "amorphous Sn₆₇Al₃₃ oxide", "family": "amorphous oxide semiconductors", "design": {"base": "Sn", "second": "Al", "second_percent": 33, "third": null, "third_percent": 0, "fourth": null, "fourth_percent": 0}, "nominal_atomic_percent": {"Al": 11.64, "O": 64.73, "Sn": 23.63}, "method": "One cell of this glass, which learned potentials quenched from the melt and DFT then relaxed. One cell's values scatter about the glass's. Springs kept the hot anions from pairing. So fast a quench leaves more disorder than a real glass has, and the composition may really crystallise or unmix. VASP then calculated the cells in r²SCAN+rVV10 at one k-point, without spin. A cell counts as relaxed if no force is over 0.15 eV/Å. A learned potential proposes how the ions follow a strain or a field, and directions in which it slides are pinned. That can leave one cell's modulus a fifth too high. The moduli are Voigt's averages, an upper bound. Neighbours are counted within 1.32 times the cation's usual distance to its three nearest anions, and their means are over the cations. The mean bond length averages each kind of bond's median. The formation energy is from the elements' crystals and molecules, whose runs had their own cutoff and k-meshes, with no correction. The electrons' responses are plain r²SCAN's. The spectrum is of independent electrons on a finer mesh, with the empty bands raised by HSE06's shift. Tauc's line is fitted where α is 30,000 to 200,000 per cm, and no gap is given where it ends well below the cells' lowest transitions. The index is at 633 nm, from ε∞ in a finite field, with that spectrum's dispersion.", "check_against_measurements": {"summary": "Against measurements on dense films and bulk glasses of oxides and oxynitrides, this method's mean error, and its root-mean-square error in a change, were: density 1% low and 5% (45 cases); Young's modulus 18% low and 21% (29 cases); index 1% high and 3% (34 cases); dielectric constant κ 3% low and 37% (76 cases); Tauc gap 13% low and 23% (31 cases, and 1 with no value). Over amorphous materials of all sorts, they were 1% high and 2% for 50 bond lengths, and 1% high and 13% for 53 coordination numbers. No formation energy or thermal conductivity was compared.", "properties": {"density": {"bar": "met", "least_change_taken_as_resolved": "12%"}, "Young's modulus": {"bar": "missed, with an error in a change of 21% (23% among films), against a bar of 11% and 64% for predicting no change", "least_change_taken_as_resolved": "26%"}, "refractive index": {"bar": "missed, with an error in a change of 4.1% among films, against a bar of 3.5% and 19% for predicting no change", "least_change_taken_as_resolved": "7%"}, "dielectric constant κ": {"bar": "missed, with an error in a change of 37% (45% among films), against a bar of 15% and 90% for predicting no change", "least_change_taken_as_resolved": "57%"}, "mean bond length": {"bar": "missed, with an error in a change of 2.7% among films, against a bar of 2% and 22% for predicting no change", "least_change_taken_as_resolved": "4%"}, "mean coordination number": {"bar": "missed, with an error in a change of 13% (15% among films), against a bar of 10% and 69% for predicting no change", "least_change_taken_as_resolved": "17%"}}}, "atoms_in_the_cell": {"Al": 12, "O": 66, "Sn": 24}, "density_g_per_cm3": 5.963, "youngs_modulus_gpa": 143.069, "mean_coordination": 5.667, "mean_bond_length_angstrom": 2.008, "formation_energy_ev_per_atom": -2.169, "static_dielectric_constant": 16.352, "refractive_index": 2.003, "tauc_gap_ev": 2.523, "bulk_modulus_gpa": 130.167, "shear_modulus_gpa": 54.324, "electronic_dielectric_constant": 3.842, "hse06_gap_between_levels_at_gamma_ev": 2.284, "failures": [], "structure_from_the_learned_potential": {"cubic_cell_side_angstrom": 10.563, "positions_angstrom": {"Al": [[1.551, 0.173, 1.08], [6.912, 10.195, 5.368], [6.81, 7.237, 10.391], [0.414, 9.823, 3.418], [5.57, 9.213, 8.74], [1.527, 5.451, 6.738], [1.876, 2.177, 5.894], [0.198, 9.574, 8.963], [8.253, 8.653, 7.874], [4.757, 1.092, 6.968], [10.336, 6.96, 3.911], [7.023, 2.807, 5.253]], "O": [[5.7, 7.441, 4.567], [0.622, 7.889, 9.426], [4.593, 0.133, 8.443], [3.079, 1.642, 7.188], [5.736, 2.557, 6.596], [8.796, 6.897, 0.232], [3.841, 2.325, 10.025], [4.713, 4.293, 8.303], [7.05, 8.3, 1.382], [0.312, 8.572, 4.675], [7.066, 10.162, 8.26], [1.606, 7.224, 6.926], [1.521, 1.897, 1.301], [4.413, 8.121, 7.805], [5.732, 4.14, 4.693], [2.863, 7.593, 0.354], [1.602, 4.411, 2.749], [5.258, 8.287, 10.26], [6.623, 3.455, 1.557], [6.747, 5.459, 10.32], [7.861, 1.068, 5.934], [0.888, 0.309, 9.913], [9.039, 9.357, 9.618], [7.02, 5.835, 2.523], [2.007, 9.534, 8.154], [6.703, 2.492, 9.728], [8.566, 3.831, 5.081], [4.776, 0.586, 2.312], [7.245, 8.692, 6.3], [1.182, 0.377, 5.762], [6.651, 5.507, 6.906], [3.277, 1.837, 4.607], [9.927, 9.596, 7.268], [8.349, 3.877, 7.713], [5.21, 0.055, 5.585], [0.237, 5.532, 5.244], [2.021, 10.531, 3.021], [6.025, 0.285, 0.214], [0.871, 2.534, 4.352], [9.756, 0.447, 4.012], [3.118, 10.31, 0.279], [7.282, 9.765, 3.714], [2.601, 5.618, 8.301], [6.862, 7.749, 8.647], [9.277, 1.364, 8.646], [1.146, 5.341, 10.526], [1.525, 2.792, 9.081], [0.114, 4.964, 7.81], [9.768, 5.586, 2.654], [9.108, 6.962, 7.779], [1.664, 7.05, 3.19], [4.208, 3.061, 2.3], [8.537, 0.369, 1.081], [8.634, 6.786, 4.836], [3.158, 8.958, 5.224], [3.796, 4.957, 0.547], [3.992, 6.175, 5.888], [9.273, 4.324, 10.122], [9.147, 3.022, 2.378], [4.008, 5.912, 2.845], [4.226, 8.763, 2.911], [2.462, 3.984, 6.128], [0.192, 2.452, 6.756], [9.296, 8.108, 2.852], [6.764, 1.895, 3.781], [0.275, 9.605, 1.628]], "Sn": [[8.286, 1.171, 2.871], [2.307, 5.973, 1.519], [2.342, 2.568, 2.896], [1.422, 9.029, 6.254], [10.16, 6.17, 9.451], [10.302, 4.031, 3.782], [5.745, 7.25, 6.584], [9.071, 8.838, 1.021], [5.439, 4.576, 2.757], [5.268, 2.069, 0.838], [3.839, 10.524, 4.005], [2.895, 4.139, 9.615], [7.378, 7.702, 3.455], [2.638, 7.563, 8.914], [4.723, 9.467, 1.141], [10.154, 3.123, 8.604], [8.809, 5.466, 6.377], [7.751, 0.74, 9.727], [4.465, 4.224, 6.285], [2.718, 0.857, 9.091], [9.797, 0.819, 6.166], [6.67, 4.248, 8.739], [3.559, 7.286, 4.159], [8.339, 4.741, 1.334]]}}, "structure_relaxed_by_dft": {"cubic_cell_side_angstrom": 10.56, "positions_angstrom": {"Al": [[1.546, 0.175, 1.076], [6.911, 10.182, 5.371], [6.8, 7.229, 10.385], [0.41, 9.842, 3.424], [5.569, 9.216, 8.735], [1.529, 5.456, 6.739], [1.875, 2.18, 5.893], [0.199, 9.572, 8.96], [8.256, 8.644, 7.872], [4.762, 1.094, 6.969], [10.34, 6.962, 3.905], [7.021, 2.8, 5.254]], "O": [[5.697, 7.434, 4.565], [0.625, 7.89, 9.425], [4.586, 0.129, 8.436], [3.08, 1.639, 7.181], [5.744, 2.554, 6.603], [8.788, 6.908, 0.224], [3.85, 2.323, 10.021], [4.712, 4.295, 8.298], [7.034, 8.294, 1.378], [0.309, 8.578, 4.666], [7.065, 10.162, 8.242], [1.603, 7.225, 6.916], [1.531, 1.905, 1.288], [4.415, 8.117, 7.801], [5.723, 4.132, 4.696], [2.858, 7.602, 0.377], [1.613, 4.409, 2.752], [5.244, 8.274, 10.245], [6.626, 3.441, 1.544], [6.756, 5.45, 10.314], [7.851, 1.07, 5.918], [0.879, 0.316, 9.91], [9.035, 9.358, 9.61], [7.018, 5.823, 2.528], [2.003, 9.537, 8.155], [6.706, 2.486, 9.718], [8.563, 3.823, 5.081], [4.784, 0.576, 2.311], [7.243, 8.683, 6.3], [1.172, 0.382, 5.765], [6.657, 5.505, 6.901], [3.278, 1.839, 4.612], [9.919, 9.587, 7.267], [8.359, 3.883, 7.716], [5.211, 0.058, 5.584], [0.234, 5.532, 5.246], [2.021, 10.535, 3.017], [6.018, 0.264, 0.196], [0.872, 2.53, 4.35], [9.744, 0.458, 4.016], [3.114, 10.309, 0.279], [7.279, 9.758, 3.715], [2.607, 5.63, 8.303], [6.864, 7.75, 8.647], [9.267, 1.367, 8.615], [1.147, 5.346, 10.535], [1.535, 2.791, 9.071], [0.128, 4.968, 7.818], [9.77, 5.582, 2.645], [9.107, 6.958, 7.78], [1.665, 7.047, 3.203], [4.203, 3.055, 2.293], [8.513, 0.367, 1.076], [8.632, 6.785, 4.833], [3.152, 8.963, 5.225], [3.806, 4.966, 0.544], [3.986, 6.17, 5.889], [9.283, 4.316, 10.134], [9.145, 3.013, 2.378], [4.019, 5.908, 2.851], [4.218, 8.753, 2.916], [2.456, 3.985, 6.129], [0.193, 2.467, 6.756], [9.289, 8.096, 2.841], [6.746, 1.916, 3.767], [0.259, 9.623, 1.635]], "Sn": [[8.267, 1.17, 2.87], [2.317, 5.968, 1.53], [2.34, 2.56, 2.894], [1.414, 9.03, 6.253], [10.162, 6.17, 9.455], [10.3, 4.027, 3.781], [5.746, 7.241, 6.58], [9.058, 8.84, 1.017], [5.442, 4.557, 2.759], [5.267, 2.05, 0.842], [3.84, 10.524, 4.004], [2.907, 4.139, 9.609], [7.375, 7.695, 3.455], [2.65, 7.571, 8.921], [4.713, 9.445, 1.141], [10.159, 3.126, 8.611], [8.819, 5.465, 6.372], [7.749, 0.737, 9.713], [4.459, 4.217, 6.282], [2.715, 0.865, 9.088], [9.785, 0.831, 6.189], [6.671, 4.24, 8.731], [3.557, 7.282, 4.166], [8.336, 4.729, 1.338]]}}, "run_times": ["melt and quench on the learned potential PET-MAD-S 1.6 (with VASP's single points, to correct its pressure), 6 runs (102 atoms): 2,286 to 4,999 s each on 16 vCPUs (AMD EPYC, Intel Xeon).", "r²SCAN+rVV10 relaxation in VASP, 6 runs (102 atoms): 350 to 954 s each on 16 vCPUs (AMD EPYC).", "r²SCAN response to a field in VASP, 4 runs (102 atoms): 1,038 to 2,095 s each on 16 vCPUs (AMD EPYC, Intel Xeon).", "r²SCAN+rVV10 force constants in VASP, 4 runs (102 atoms): 686 to 1,490 s each on 16 vCPUs (AMD EPYC, Intel Xeon).", "r²SCAN+rVV10 elastic constants in VASP, 6 runs (102 atoms): 800 to 1,755 s each on 16 vCPUs (AMD EPYC, Intel Xeon).", "HSE06 levels in VASP, 4 runs (102 atoms): 203 to 371 s each on 16 vCPUs (AMD EPYC).", "r²SCAN optical spectrum in VASP, 4 runs (102 atoms): 983 to 1,701 s each on 16 vCPUs (AMD EPYC, Intel Xeon)."]}